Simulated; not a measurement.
{"formula": "BiI3", "space_group": "R-3", "property": "point defect", "of": {"defect": "interstitial I"}, "method": {"name": "r²SCAN+rVV10 supercell at one k-point, searched from several starting structures in PBEsol, corrected for its size, and set against HSE06's band edges", "program": "VASP 6.6.1, with our DFT code for the band edges and the permittivity, and pydefect 0.10.1 for the correction"}, "notes": ["Charges from +5 to −1 were calculated, in a supercell of 48 atoms whose images lie 13.5 Å apart. There, at one mean-value k-point, away from Γ, VASP relaxed 27 defect structures with PBEsol, and then, with r²SCAN+rVV10, the best at each charge that the defect held. A relaxation stops, often at its first step in the second functional, once it is predicted to gain under 4 meV more in the first or 8 meV in the second, and that gain is counted. One that runs out of steps may have up to 50 meV left. The size correction (after Kumagai and Oba) uses a static permittivity of 6.1 to 16.1 by axis.", "Only the nearest neighbours are listed, so longer bonds may be left out.", "The remaining notes are on the crystal's structure and ground state.", "Without spin–orbit coupling, the gap in r²SCAN+rVV10 of a compound of Pb, Bi or Po can be far wider than the real one, as it is in PbTe and Bi₂Te₃.", "With spin–orbit coupling a gap in r²SCAN+rVV10 is usually too narrow, so it needn't be nearer the real one than the gap without."], "caution": "Some of these results are doubtful; see the notes after them.", "values": {"stable_charges": null, "transition_levels": null, "formation_energy_with_fermi_level_at_valence_band_top_eV": null, "formation_energy_with_fermi_level_in_mid_gap_eV": null}, "structure": {"cell": {"a": 7.55, "c": 20.871}, "sites": [["Bi", "6c", 0, 0, 0.1666], ["I", "18f", 0.0033, 0.3353, 0.9198]], "relaxed_in": "r²SCAN+rVV10", "starting_structure": "a measured one from the Crystallography Open Database"}, "ground_state": {"method": "r²SCAN+rVV10", "program": "our DFT code", "energy_above_hull_meV_per_atom": 0, "magnetic_order": "none"}, "notes_on_the_results": {"notes": ["The band edges are HSE06's, by our DFT code, 3.1 eV apart. Aligned by the mean electrostatic potential, HSE06's valence-band top lies 0.26 eV below r²SCAN+rVV10's, and its conduction-band bottom 0.11 eV above r²SCAN+rVV10's, whose gap is 2.71 eV with the supercell's settings. These values leave out spin–orbit coupling, which narrows the ground state's gap by 1.22 eV. Unless it is said below, a deep level stays put while those edges move, so its depth changes by that edge's shift.", "The defect's levels aren't settled, since at a charge of +5 the whole cell rearranged. Started from the same rearrangement, the perfect supercell gains nothing that matters in PBEsol, so the rearrangement is the defect's own, and reaches too far for this cell.", "The study goes on without counting those runs of the defect, so none of the numbers below is settled. As the Fermi level rises through the gap, the defect's charge goes from +3 to +1, then 0, then −1. (+3/+1) lies 0.18 eV above the valence-band top and 2.90 eV below the conduction-band bottom. It takes more than one electron at once, but there the charge +2 lies 0.05 eV higher, so near that a negative U isn't shown. (+1/0) lies 1.44 eV above the valence-band top and 1.64 eV below the conduction-band bottom. (0/−1) lies 1.51 eV above the valence-band top and 1.57 eV below the conduction-band bottom: its hole traps itself on a pair of I that were 3.52 Å apart. That comes from the closed shell's own orbital, counted from the band edge, which avoids the self-interaction that spreads such a carrier. This level moves with that edge, so HSE06's shift is no part of its depth. A missing state could only deepen the acceptor level.", "At a charge of −1, it has 2 Bi at 3.12 Å and 3 I at 3.52 to 3.59 Å, and one I atom has moved 1.2 Å away from it. At a charge of +1, it has 2 I at 2.86 to 2.89 Å, and one I atom has moved 1.1 Å away from it. At a charge of +3, it has 4 I at 2.98 Å. At a charge of 0 the defect has the trapped hole. It is shared by two I, which close from 3.52 to 3.16 Å and hold 39% and 37% of its orbital.", "Formation energy, not settled: 2.08 eV with the Fermi level in mid-gap (0.30 eV at the valence-band top and 0.54 eV at the conduction-band bottom), with a chemical potential, counted from the element at 0 K, of −0.68 eV for I, in equilibrium with elemental Bi. By these energies the crystal can't form from I₂ at 1000 K and 1 bar (−1.06 eV for I), so the growth that needs the least of that gas is taken, whether or not it is the best.", "At a charge of 0 the defect can capture an electron from the conduction-band bottom, which frees 1.57 eV. Its luminescence isn't settled, since its levels aren't, so these numbers are only for information. The atoms then move, by 7.8 amu^½ Å in mass-weighted distance, and give 0.67 eV to phonons, so the emission peaks at 0.90 eV. Of that relaxation, 0.13 eV is the correction for the cell's size, mostly for the ions' polarisation beyond it. The motion and its forces are only those within the cell. By the forces that set off that motion, the phonons' mean energy is 13 meV, and so the Huang–Rhys factor is 54. That makes the band 0.22 eV wide at half its height in the cold, and 0.44 eV at 300 K. The two states' parabolas cross 0.30 eV up, which is the classical barrier to capture without light. Any error in HSE06's gap passes into these energies.", "At a charge of +5, +3 and −1 at least one starting structure didn't settle, or rearranged the whole cell, and is left out. That near the valence-band top, and at so high a charge, (+3/+1) may not lie in the gap at all, given the error of the correction for the cell's size.", "These further numbers aren't settled. Another state at a charge of +5 isn't counted, since the whole cell rearranged. If it is counted, then by r²SCAN+rVV10's own states, at +5, +4, +3, +2, +1, 0 and −1, without the trapped one, the uncounted state at a charge of +5 misses being stable by 0.91 eV."], "on_the_method": {"known_error": "This sort of defect wasn't checked systematically, but donors' levels deeper than 0.1 eV were 0.4 eV from measured ones on average, and anion vacancies' 0.6 eV; formation energies were 0.5 eV off for Schottky and Frenkel pairs, nearly all in halides, and a like calculation of neutral oxygen vacancies was 0.8 eV off."}}, "run_times": {"this_property": ["Our DFT code, r²SCAN single point, 2 runs (8 atoms): 5 s (3×3×3 k-mesh) and 10 s (5×5×5 k-mesh) on 4 vCPUs (AMD EPYC).", "Our DFT code, r²SCAN single point with band energies, 3 runs (8 atoms, 3×3×3 k-mesh): from 9 s (bands at 25 k-points) to 12 s (bands at 52 k-points) on 4 vCPUs (AMD EPYC), summing to 32 s.", "Our DFT code, HSE06 single point with band energies (8 atoms, 3×3×3 k-mesh, bands at 4 k-points): 55 s on 16 vCPUs (AMD EPYC).", "Our DFT code, r²SCAN single point with band energies (8 atoms, 4×4×4 k-mesh, bands at 4 k-points): 13 s on 4 vCPUs (AMD EPYC).", "Our DFT code, r²SCAN DFPT Γ-point phonons, permittivity and Born charges with their ground state (8 atoms, 4×4×4 k-mesh, further k-points of its own for the field's response): 80 s on 4 vCPUs (AMD EPYC 9R45).", "pydefect, finite-size charge corrections, 41 runs: 2 to 3 s each on 4 vCPUs, summing to 92 s.", "Its runs, timed or not, include those on the perfect crystal, and any on an element, but not those behind its hull of competing phases."]}}